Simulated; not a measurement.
{"material": "P6₃/mmc Be(0001) on I-43d Y₂C₃(100)", "family": "joints between two conductors", "design": {"substrate": "Y2C3", "film": "Be", "fit": 1}, "method": "One abrupt interface between two stoichiometric slabs in vacuum, at 0 K, with the film strained to the substrate. Indices are on the axes of each space group's standard setting. Each crystal was relaxed beforehand in r²SCAN+rVV10 in VASP. The learned potential PET-MAD ranked its faces and endings, and with D3 chose the arrangement, and but for magnetic metals and some other magnets set the film's thinning and inner displacements and each slab's far face, which DFT holds as they are. r²SCAN+rVV10 in our DFT code (PAW, 480 eV, dipole correction) relaxed up to 6 Å on each side of the interface, and the same atoms of each slab alone, for up to three pairs of endings. The values are those of the pair with the highest work of separation less the cost of its two cuts, which is the potential's less what the bare slabs gain in DFT.", "check_against_measurements": {"summary": "The works were compared with published values for 30 pairs. The 6 pairs of solid elements, whose values rest on estimated surface energies, were 0.27 J/m² off (root mean square), but the 24 of a metal on a carbide, nitride or boride, mostly measured as liquid drops and then raised by 28% (the median by which the solid metals' calculated surface energies exceed their liquids' measured surface tensions), were 1.3 J/m² too high on average, and their differences hardly beat predicting none (1.15 against 1.26 J/m²). The work functions of 41 faces, nearly all of elements, were 0.31 eV off, and 0.11 eV too low on average. Works between other compounds, and the distance, are unchecked. About a fifth of the library was added after this comparison: most of its magnets, ordered alloys and semimetals, every crystal of over 24 atoms, and those with Pr, Nd or a noble gas.", "properties": {"work of separation": {"bar": "missed, with an error in a change of 1.18 J/m², against a bar of 0.45 and 1.44 for predicting no change", "least_change_taken_as_resolved": "1.45 J/m²"}, "contact potential": {"bar": "missed, with an error in a change of 0.41 eV, against a bar of 0.30 and 0.82 for predicting no change", "least_change_taken_as_resolved": "0.45 eV"}}}, "warnings": ["Nothing tests how far the two crystals would react in time, or whether this interface could be grown. Other faces, endings or oxygen contents can give very different values."], "substrate": {"formula": "Y2C3", "space_group": "I-43d", "lattice_lengths_A": [8.221, 8.221, 8.221], "face": "(100)", "cells_in_the_ending": 1, "outer_planes_before_relaxing": "Y₂C, Y₂C at 1.3 Å, C₄ at 1.7 Å, Y₂C at 2.1 Å", "on_the_relaxed_bare_face": "each element's outermost atom lies at a depth of 0.0 Å for Y and 0.5 Å for C", "bare_work_function_eV": 2.92}, "film": {"formula": "Be", "space_group": "P6_3/mmc", "lattice_lengths_A": [2.261, 2.261, 3.574], "face": "(0001)", "cells_in_the_ending": 1, "outer_planes_before_relaxing": "Be, Be at 1.8 Å", "note": "The lattice lengths are the unstrained crystal's, and the bare levels the strained film's.", "bare_work_function_eV": 5.37}, "fit": "15 cells of Be(0001) on 1 of Y₂C₃(100), with [25-70] along [001], in 67.6 Å² and 150 atoms; the film is strained by +2.8% and −1.1% in the plane and +0.1% along its normal", "values": {"work_of_separation_J_per_m2": 1.99, "shortest_distance_across_A": 1.88, "contact_potential_eV": 2.46}, "standard_errors": {"work_of_separation_J_per_m2": 0.05, "contact_potential_eV": 0.03, "shortest_distance_across_A": 0.02}, "definitions": {"work_of_separation_J_per_m2": "The energy to part the interface into two relaxed slabs, with the film still strained.", "shortest_distance_across_A": "The shortest distance between an atom of the substrate and one of the film.", "contact_potential_eV": "The film's work function less the substrate's, on the bare faces that join.", "standard_errors": "Rough allowances for tied endings, a field in a slab, charge in r²SCAN's bands or a semimetal's gap on the k-mesh. They aren't statistical, and leave out the method's own error."}, "search": ["the learned potential PET-MAD, with D3's dispersion, relaxed 64 placings of 3 pairs of endings, and has a work of separation of 2.00 J/m² for this one", "Y₂C₃ ends, before relaxing and in one cell of its face, in Y₂C, Y₂C at 1.3 Å, C₄ at 1.7 Å, Y₂C at 2.1 Å", "Be ends, before relaxing and in one cell of its face, in Be, Be at 1.8 Å"], "other_endings": ["in the same DFT with Y₂C₃ ending in C₂, Y₂C at 0.4 Å, Y₂C at 1.7 Å, C₄ at 2.1 Å, which ranks 0.13 J/m² behind: contact potential +2.51 eV and work of separation 1.89 J/m², with a bare work function of 2.86 eV for Y₂C₃ and Be–C nearest across (its joined cell's furthest atom, of C, moved 0.41 Å)", "in the same DFT with Y₂C₃ ending in C₄, Y₂C at 0.4 Å, Y₂C at 1.7 Å, C₄ at 2.1 Å, which ranks 0.39 J/m² behind: contact potential +1.66 eV and work of separation 1.67 J/m², with a bare work function of 3.71 eV for Y₂C₃ and Be–C nearest across (its joined cell's furthest atom, of C, moved 0.54 Å)", "another pair of endings ties with the first, in this ranking or in the potential's alone, so its values could have come first"], "bonding": "shortest distance across 1.88 Å (Be–C, the film's atom first); contacts within 1.17 times their covalent radii and 0.7 Å of both atoms' shortest: Be–C 3.0 per nm² at 1.88–1.92 Å, Be–Y 13.3 per nm² at 2.51–3.31 Å", "structure": {"cell_A": [[8.221, 0.0, 0.0], [0.0, 8.221, 0.0], [0.0, 0.0, 35.84]], "symbols": "C C C C C Y Y Y Y C C C C C C Y Y Y Y C C C C C C Y Y Y Y C C C C C C Y Y Y Y C C C C C C Y Y Y Y C C C C C C Y Y Y Y C Be Be Be Be Be Be Be Be Be Be Be Be Be Be Be Be Be Be Be Be Be Be Be Be Be Be Be Be Be Be Be Be Be Be Be Be Be Be Be Be Be Be Be Be Be Be Be Be Be Be Be Be Be Be Be Be Be Be Be Be Be Be Be Be Be Be Be Be Be Be Be Be Be Be Be Be Be Be Be Be Be Be Be Be Be Be Be Be Be Be", "substrate_atoms": 60, "positions_from_the_learned_potential_A": [[7.74, 2.02, 6.86], [4.6, 6.19, 6.87], [6.58, 1.66, 6.52], [5.76, 6.55, 6.53], [2.06, 8.21, 6.91], [7.81, 7.75, 7.08], [4.53, 0.47, 7.08], [1.53, 2.49, 8.24], [2.59, 5.74, 8.25], [2.07, 0.01, 8.2], [0.04, 5.83, 8.84], [4.07, 2.39, 8.83], [0.33, 4.6, 8.48], [3.8, 3.62, 8.48], [6.17, 8.22, 9.0], [5.76, 5.79, 9.12], [6.57, 2.43, 9.11], [3.69, 0.43, 10.32], [0.42, 7.8, 10.32], [6.16, 0.0, 10.35], [3.78, 6.13, 10.48], [0.33, 2.08, 10.45], [2.46, 6.27, 10.71], [1.65, 2.01, 10.71], [6.17, 4.11, 11.05], [3.68, 3.69, 11.12], [0.43, 4.52, 11.12], [5.75, 6.58, 12.35], [6.58, 1.64, 12.35], [6.17, 4.11, 12.4], [4.11, 1.69, 12.76], [0.0, 6.53, 12.76], [4.11, 0.36, 12.76], [0.0, 7.86, 12.76], [2.06, 4.11, 13.13], [1.7, 1.64, 13.17], [2.41, 6.58, 13.17], [7.79, 4.52, 14.35], [4.52, 3.72, 14.35], [2.05, 4.17, 14.48], [7.82, 2.09, 15.12], [4.49, 6.15, 15.16], [6.52, 1.99, 14.84], [5.78, 6.24, 14.84], [2.06, 0.05, 15.16], [7.79, 7.81, 15.19], [4.54, 0.44, 15.18], [1.59, 2.48, 16.34], [2.49, 5.74, 16.37], [2.01, 0.0, 16.51], [8.19, 5.73, 16.64], [4.1, 2.5, 16.64], [8.02, 4.49, 17.0], [4.3, 3.74, 17.0], [6.17, 0.0, 17.5], [5.74, 5.78, 17.44], [6.55, 2.45, 17.43], [3.79, 0.54, 18.18], [0.31, 7.71, 18.17], [6.15, 0.01, 18.94], [1.1, 4.97, 29.32], [0.16, 4.03, 27.5], [1.1, 4.97, 25.71], [0.16, 4.04, 23.92], [1.1, 4.95, 22.14], [0.17, 4.03, 20.25], [1.65, 7.16, 29.32], [0.71, 6.22, 27.5], [1.65, 7.16, 25.71], [0.71, 6.22, 23.95], [1.66, 7.16, 22.19], [0.74, 6.22, 20.45], [2.2, 1.13, 29.32], [1.26, 0.2, 27.5], [2.2, 1.13, 25.71], [1.26, 0.19, 23.96], [2.16, 1.15, 22.24], [1.31, 0.22, 20.51], [7.13, 4.42, 29.32], [6.19, 3.48, 27.5], [7.13, 4.42, 25.71], [6.19, 3.48, 23.92], [7.15, 4.4, 22.12], [6.2, 3.53, 20.29], [7.68, 6.61, 29.32], [6.74, 5.68, 27.5], [7.68, 6.61, 25.71], [6.74, 5.67, 23.93], [7.67, 6.61, 22.17], [6.79, 5.66, 20.35], [0.0, 0.58, 29.32], [7.29, 7.87, 27.5], [0.01, 0.58, 25.71], [7.29, 7.87, 23.94], [8.2, 0.6, 22.18], [7.24, 7.89, 20.41], [0.55, 2.78, 29.32], [7.84, 1.84, 27.5], [0.55, 2.78, 25.71], [7.84, 1.85, 23.94], [0.56, 2.77, 22.13], [7.87, 1.85, 20.31], [4.94, 3.87, 29.32], [4.0, 2.94, 27.5], [4.94, 3.87, 25.71], [4.0, 2.95, 23.94], [4.95, 3.87, 22.11], [4.02, 2.92, 20.27], [5.49, 6.07, 29.32], [4.55, 5.13, 27.5], [5.49, 6.06, 25.71], [4.55, 5.12, 23.92], [5.49, 6.07, 22.11], [4.56, 5.13, 20.31], [6.03, 0.04, 29.32], [5.1, 7.32, 27.5], [6.04, 0.04, 25.71], [5.1, 7.31, 23.93], [6.01, 0.04, 22.17], [5.09, 7.31, 20.23], [6.58, 2.23, 29.32], [5.65, 1.29, 27.5], [6.58, 2.23, 25.71], [5.65, 1.29, 23.93], [6.59, 2.22, 22.11], [5.62, 1.31, 20.25], [3.29, 5.52, 29.32], [2.36, 4.58, 27.5], [3.3, 5.52, 25.71], [2.36, 4.58, 23.92], [3.29, 5.52, 22.1], [2.35, 4.58, 20.29], [3.84, 7.71, 29.32], [2.91, 6.77, 27.5], [3.84, 7.71, 25.71], [2.91, 6.76, 23.93], [3.85, 7.69, 22.18], [2.89, 6.8, 20.26], [4.39, 1.68, 29.32], [3.45, 0.74, 27.5], [4.39, 1.68, 25.71], [3.46, 0.74, 23.96], [4.41, 1.7, 22.2], [3.39, 0.82, 20.64], [2.75, 3.32, 29.32], [1.81, 2.39, 27.5], [2.75, 3.32, 25.71], [1.81, 2.4, 23.93], [2.76, 3.31, 22.12], [1.83, 2.37, 20.23]], "relaxed_positions_A": [[7.74, 2.02, 6.86], [4.6, 6.19, 6.87], [6.58, 1.66, 6.52], [5.76, 6.55, 6.53], [2.06, 8.21, 6.91], [7.81, 7.75, 7.08], [4.53, 0.47, 7.08], [1.53, 2.49, 8.24], [2.59, 5.74, 8.25], [2.07, 0.01, 8.2], [0.04, 5.83, 8.84], [4.07, 2.39, 8.83], [0.33, 4.6, 8.48], [3.8, 3.62, 8.48], [6.17, 8.22, 9.0], [5.76, 5.79, 9.12], [6.57, 2.43, 9.11], [3.69, 0.43, 10.32], [0.42, 7.8, 10.32], [6.16, 0.0, 10.35], [3.78, 6.13, 10.48], [0.33, 2.08, 10.45], [2.46, 6.27, 10.71], [1.65, 2.01, 10.71], [6.17, 4.11, 11.05], [3.68, 3.69, 11.12], [0.43, 4.52, 11.12], [5.75, 6.58, 12.35], [6.58, 1.64, 12.35], [6.17, 4.11, 12.4], [4.11, 1.69, 12.76], [0.0, 6.53, 12.76], [4.11, 0.36, 12.76], [0.0, 7.86, 12.76], [2.05, 4.11, 13.12], [1.66, 1.67, 13.15], [2.45, 6.57, 13.15], [7.85, 4.5, 14.35], [4.48, 3.72, 14.36], [2.06, 4.1, 14.49], [7.83, 2.08, 14.93], [4.51, 6.13, 14.96], [6.52, 1.83, 14.83], [5.81, 6.38, 14.84], [2.06, -0.04, 15.19], [7.79, 7.78, 15.2], [4.54, 0.44, 15.19], [1.63, 2.46, 16.35], [2.5, 5.76, 16.34], [2.07, -0.0, 16.55], [8.25, 5.71, 16.69], [4.09, 2.48, 16.71], [7.91, 4.46, 16.95], [4.38, 3.75, 16.94], [6.21, -0.01, 17.56], [5.73, 5.74, 17.4], [6.57, 2.46, 17.36], [3.81, 0.58, 18.23], [0.35, 7.59, 18.22], [6.19, -0.05, 18.96], [1.13, 4.99, 29.39], [0.19, 4.05, 27.56], [1.13, 4.99, 25.78], [0.18, 4.06, 23.97], [1.13, 4.97, 22.21], [0.2, 4.05, 20.26], [1.68, 7.18, 29.39], [0.74, 6.25, 27.56], [1.68, 7.18, 25.78], [0.74, 6.23, 24.01], [1.69, 7.18, 22.25], [0.76, 6.22, 20.52], [2.23, 1.16, 29.39], [1.29, 0.22, 27.56], [2.23, 1.15, 25.78], [1.28, 0.21, 24.02], [2.19, 1.17, 22.29], [1.32, 0.23, 20.55], [7.16, 4.44, 29.39], [6.22, 3.51, 27.56], [7.16, 4.44, 25.78], [6.21, 3.51, 23.98], [7.17, 4.42, 22.17], [6.23, 3.51, 20.31], [7.71, 6.64, 29.39], [6.77, 5.7, 27.56], [7.71, 6.64, 25.78], [6.76, 5.68, 23.99], [7.7, 6.62, 22.24], [6.81, 5.67, 20.39], [0.03, 0.61, 29.39], [7.32, 7.89, 27.56], [0.04, 0.61, 25.78], [7.31, 7.88, 24.0], [8.23, 0.62, 22.24], [7.27, 7.89, 20.46], [0.58, 2.8, 29.39], [7.87, 1.86, 27.56], [0.58, 2.8, 25.78], [7.86, 1.87, 23.99], [0.59, 2.8, 22.16], [7.89, 1.85, 20.34], [4.97, 3.9, 29.39], [4.03, 2.96, 27.56], [4.97, 3.89, 25.78], [4.02, 2.96, 23.99], [4.97, 3.88, 22.16], [4.03, 2.92, 20.33], [5.51, 6.09, 29.39], [4.58, 5.15, 27.56], [5.52, 6.09, 25.78], [4.57, 5.14, 23.97], [5.52, 6.08, 22.16], [4.58, 5.14, 20.31], [6.06, 0.06, 29.39], [5.13, 7.34, 27.56], [6.06, 0.06, 25.78], [5.12, 7.33, 23.99], [6.04, 0.06, 22.23], [5.1, 7.34, 20.31], [6.61, 2.25, 29.39], [5.67, 1.31, 27.56], [6.61, 2.25, 25.78], [5.68, 1.32, 23.99], [6.61, 2.24, 22.18], [5.63, 1.32, 20.34], [3.32, 5.54, 29.39], [2.39, 4.6, 27.56], [3.32, 5.54, 25.78], [2.39, 4.59, 23.97], [3.31, 5.53, 22.14], [2.37, 4.58, 20.3], [3.87, 7.73, 29.39], [2.93, 6.8, 27.56], [3.87, 7.73, 25.78], [2.93, 6.78, 23.99], [3.87, 7.71, 22.23], [2.9, 6.83, 20.28], [4.42, 1.7, 29.39], [3.48, 0.77, 27.56], [4.42, 1.7, 25.78], [3.48, 0.76, 24.02], [4.43, 1.71, 22.26], [3.4, 0.82, 20.69], [2.77, 3.35, 29.39], [1.84, 2.41, 27.56], [2.78, 3.35, 25.78], [1.83, 2.42, 23.99], [2.79, 3.32, 22.18], [1.85, 2.38, 20.25]], "largest_force_eV_per_A": 0.05}, "run_times": ["structure search with the learned potential PET-MAD and D3 (150 atoms): 397 s on 16 vCPUs (Intel Xeon).", "r²SCAN+rVV10 relaxation of a slab in our DFT code, 7 runs (60 to 150 atoms): 30 to 822 s each on 16 vCPUs (AMD EPYC, Intel Xeon).", "r²SCAN+rVV10 single point of a slab in our DFT code, 7 runs (60 to 150 atoms): 31 to 123 s each on 16 vCPUs (AMD EPYC, Intel Xeon)."]}